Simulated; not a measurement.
{"formula": "Cs2NaRhH6", "space_group": "P-3m1", "property": "electric field gradients and quadrupole couplings", "method": {"name": "r²SCAN", "program": "dft", "known_error": "In our tests on 74 crystals, 83 quadrupole couplings of various elements lay typically 10% from the measured ones, and within 25% four times in five, though small ones can be far off."}, "notes": ["The gradients are for atoms at rest. Vzz is the tensor's principal value of largest size. A coupling is the size of eQVzz/h, for the isotope's tabulated quadrupole moment Q (Stone, IAEA, INDC(NDS)-0833, 2021).", "Our tests had no ²H.", "The remaining notes are on the crystal's structure and ground state.", "The gap in r²SCAN is typically 20 to 30% too narrow, by our tests."], "structure": {"cell": {"a": 6.345, "c": 5.561}, "sites": [["Cs", "2d", "1/3", "2/3", 0.2931], ["Na", "1a", 0, 0, 0], ["Rh", "1b", 0, 0, 0.5], ["H", "6i", 0.1259, 0.8741, 0.6701]], "relaxed_in": "r²SCAN", "starting_structure": "a calculated one from the Alexandria database"}, "values": {"sites": {"Cs": {"Vzz_1e21_V_per_m2": 10.7, "asymmetry": 0.0, "isotope": "133Cs", "quadrupole_coupling_size_MHz": 0.884, "highest_NQR_line_MHz": 0.19}, "Na": {"Vzz_1e21_V_per_m2": -3.57, "asymmetry": 0.0, "Vzz_axis": "along c", "isotope": "23Na", "quadrupole_coupling_size_MHz": 8.98, "highest_NQR_line_MHz": 4.49}, "Rh": {"Vzz_1e21_V_per_m2": 2.32, "asymmetry": 0.0}, "H": {"Vzz_1e21_V_per_m2": 0.97, "asymmetry": 0.12, "isotope": "2H", "quadrupole_coupling_size_MHz": 0.067, "highest_NQR_line_MHz": 0.053}}}, "ground_state": {"method": "r²SCAN", "program": "dft", "energy_above_hull_meV_per_atom": 0, "magnetic_order": "none"}, "run_times": {"this_property": ["r²SCAN single point with electric field gradients (10 atoms, 243 k-points): 6 s on 4 vCPUs (AMD EPYC)."]}}